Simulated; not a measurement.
{"formula": "Sc11Zn4Al9", "space_group": "Cmmm", "property": "magnetic ground state among collinear orders", "method": {"name": "r²SCAN", "program": "dft", "known_error": "On metals with no moment on V to Ni or in an f shell in our tests, it told rightly whether a magnet has a net moment or is an antiferromagnet in 4 of 7, gave moments to 7 of 18 that have no magnetic order, and made weak magnets' moments several times too large. Its competing phases and elements may have used any of our builds. Put on one zero, their energies agreed within 0.13 meV per atom in nine of ten, but about one magnetic run in fifty ended in another state."}, "notes": ["The moments are spins alone, and a site's is that within a sphere whose radius is about 0.4 of its atom's shortest bond.", "A label such as Sc3 counts that element's sites, in the structure's order.", "The polarisation is averaged over about 0.1 eV."], "caution": "Some of these results are doubtful; see the notes after them.", "structure": {"cell": {"a": 13.462, "b": 20.356, "c": 3.291}, "sites": [["Sc", "2a", 0, 0, 0], ["Sc", "4g", 0.304, 0, 0], ["Sc", "4i", 0, 0.1609, 0], ["Sc", "4i", 0, 0.3712, 0], ["Sc", "8p", 0.2289, 0.178, 0], ["Zn", "8q", 0.1564, 0.3975, 0.5], ["Al", "2c", 0.5, 0, 0.5], ["Al", "8q", 0.1028, 0.2679, 0.5], ["Al", "8q", 0.1451, 0.0714, 0.5]], "relaxed_in": "r²SCAN", "starting_structure": "a calculated one from the Alexandria database"}, "values": {"magnetic_order": "ferromagnetic", "kind_of_order_is_decided_in_this_method": false, "net_moment_μB_per_formula_unit": 0.27, "magnetisation_T": 0.007, "site_moments_μB": {"Sc3": 0.11}, "spin_polarisation_at_fermi_level_percent": 4, "list_of_orders": [{"order": "parallel spins", "energy_meV_per_magnetic_atom": 0}, {"order": "no moments", "energy_meV_per_magnetic_atom": 0.6}]}, "ground_state": {"method": "r²SCAN", "program": "dft", "energy_above_hull_meV_per_atom": 21}, "notes_on_the_results": {"notes": ["By their coarse meshes of k-points, the list's energies can be several meV off.", "The magnetic order is undecided, since the lowest states are too close to rank with confidence. The values are for one of them. DFT often gives a metal weak moments that the real one lacks, so this one's may not be real.", "This is the lowest state found from seven collinear starts. The list's distances and energies, per magnetic atom, are from rougher runs with fewer k-points, on the structure relaxed from parallel spins. With the full k-points, and relaxed only where that promised a gain, the best other state lies 1.1 meV per magnetic atom higher. The atoms that count as magnetic here are 2/11 of the Sc."]}}